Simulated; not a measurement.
{"formula": "Rb2Ag2NpTe4", "space_group": "C2/m", "property": "altermagnetism and spin splitting", "method": {"name": "r²SCAN+rVV10", "program": "dft", "known_error": "Its classing of a given order agreed with a second analysis for all 137 antiferromagnets in our tests, so it is as sure as the calculated order and structure."}, "notes": ["These values belong to the calculated collinear order, which may well not be the real one, and another order would have others.", "The values leave out spin–orbit coupling.", "The remaining notes are on the crystal's structure and ground state.", "A partly filled 5f shell has several states in r²SCAN, and a calculation can end in one that is up to 0.1 eV per atom above the lowest, with another gap and another ranking of the magnetic orders.", "The moments on neptunium are the spins alone, without the orbital moment, which opposes the spin and is usually as large or larger. The real moments on neptunium, and their order, may be quite different, or they may vanish.", "r²SCAN+rVV10 can choose the wrong magnetic order, or give one to a crystal that really has none."], "caution": "The crystal's structure or ground state is in some doubt; see the notes after the results.", "values": {"is_altermagnet": false, "largest_spin_moment_within_a_sphere_μB": 3.36}, "structure": {"cell": {"a": 16.308, "b": 4.492, "c": 8.615, "beta": 109.71}, "sites": [["Rb", "4i", 0.1335, 0, 0.571], ["Ag", "4i", 0.3156, 0, 0.0138], ["Np", "2a", 0, 0, 0], ["Te", "4i", 0.1951, 0, 0.1942], ["Te", "4i", 0.4866, 0, 0.2382]], "relaxed_in": "r²SCAN+rVV10", "starting_structure": "a calculated one from the Alexandria database"}, "ground_state": {"method": "r²SCAN+rVV10", "program": "dft", "energy_above_hull_meV_per_atom": 0, "magnetic_order": "antiferromagnetic"}, "notes_on_the_results": {"notes": ["In the calculated order, spins are opposed in all of the Np–Np pairs at 4.49 Å. The real crystal's pattern can be another.", "It isn't an altermagnet, since a translation takes one spin's atoms to the other's, which makes the two spins' bands the same at every k-point. None of the orders that were searched is one.", "The remaining notes are on the crystal's structure and ground state.", "The ground state's band edges weren't searched for again with spin–orbit coupling, so its gap with that may be too wide.", "In r²SCAN+rVV10, a gap as narrow as this crystal's is often half the real one, or less."]}}